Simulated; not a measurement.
{"formula": "TlLaW2O8", "space_group": "C2/m", "property": "spin–orbit splittings at the band edges", "method": {"name": "r²SCAN with spin–orbit coupling", "program": "dft", "known_error": "In our tests on 11 semiconductors with no atom heavier than tellurium, r²SCAN's split-off energies were typically 5% under the measured ones (in Carrier and Wei, arXiv:cond-mat/0403409), while its gaps are usually too narrow, and its spin splittings have had only one test against measurement (Sakano et al., arXiv:1205.3005)."}, "notes": ["The bands, and so the gap, were made self-consistent with spin–orbit coupling, with no atom moved.", "The crystal has an inversion, which with time reversal keeps every level twofold, so no band's spins are split.", "Coordinates of k are in the reciprocal axes of the conventional cell.", "The remaining notes are on the crystal's structure and ground state.", "In a wide-gap oxide of Ti, V, Nb, Ta, Mo or W, the gap in r²SCAN is typically 0 to 15% below the measured edge of absorption, by our tests."], "values": {"r²SCAN_gap_without_the_coupling_eV": 3.31, "r²SCAN_gap_with_the_coupling_eV": 3.23, "valence_top_at": "near k = (0, 0.17, 0.5)", "conduction_bottom_at": "zone-boundary point k = (0, 1, 0)", "valence_spin_splitting_meV": 0, "valence_spin_splitting_coefficient_α_eV_Å": 0, "conduction_spin_splitting_meV": 0, "conduction_spin_splitting_coefficient_α_eV_Å": 0}, "structure": {"cell": {"a": 10.297, "b": 11.002, "c": 7.673, "beta": 125.9}, "sites": [["Tl", "4i", 0.1867, 0, 0.5295], ["La", "4g", 0, 0.1968, 0], ["W", "4h", 0, 0.3365, 0.5], ["W", "4i", 0.3032, 0, 0.0664], ["O", "4i", 0.0834, 0, 0.91], ["O", "4i", 0.4825, 0, 0.6534], ["O", "8j", 0.0449, 0.2396, 0.3575], ["O", "8j", 0.1657, 0.3745, 0.0514], ["O", "8j", 0.2155, 0.3754, 0.7311]], "relaxed_in": "r²SCAN", "starting_structure": "a guess, made by putting other elements into another crystal's structure, and relaxing or resizing it with learned potentials"}, "ground_state": {"method": "r²SCAN", "program": "dft", "energy_above_hull_meV_per_atom": 0, "magnetic_order": "none"}, "notes_on_the_results": {"notes": ["Without the coupling, neither edge is a threefold level that lies clear of the other bands, so no split-off energy is given."]}, "run_times": {"this_property": ["r²SCAN+SOC single point with band energies (24 atoms, 3×3×3 k-mesh, with a search for the band edges over many further k-points): 25 s on 16 vCPUs (Intel Xeon)."]}}